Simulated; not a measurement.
{"formula": "MgSiAs2", "space_group": "I-42d", "property": "point defect", "of": {"defect": "Si on As's site"}, "method": {"name": "DD-RSH-CAM supercell at one k-point, with the atoms held where r²SCAN left them after a search in PBEsol, and corrected for its size", "program": "VASP 6.6.1, with our DFT code for the band gap and the permittivities, and pydefect 0.10.1 for the correction", "known_error": "This sort of defect wasn't checked systematically, but donors' levels deeper than 0.1 eV were 0.4 eV from measured ones on average, and anion vacancies' 0.2 eV."}, "notes": ["Charges from +1 to −1 were calculated, in a supercell of 48 atoms whose images lie 10.8 Å apart. There, at one k-point, VASP relaxed seven defect structures with PBEsol, and then, with r²SCAN, the best at each charge that the defect held. A relaxation stops, often at its first step in the second functional, once it is predicted to gain under 4 meV more in the first or 8 meV in the second, and that gain is counted. One that runs out of steps may have up to 50 meV left. The size correction (after Kumagai and Oba) uses a static permittivity of 10.7 to 11.0 by axis.", "VASP then ran DD-RSH-CAM on four of the defect's structures and on the perfect cell, with the atoms held. Those are the states that were stable in r²SCAN or might become so, and the hybrid hasn't tested any other charge. The valence-band top is the perfect cell's highest level, moved by r²SCAN's step from its k-point to the true top, and the gap of 1.9 eV is DD-RSH-CAM's by our DFT code. DD-RSH-CAM's share of exact exchange falls from 100% at short range to 12% at long range, which is the inverse of the crystal's electronic permittivity, and is half way between at 0.4 Å.", "Only the nearest neighbours are listed, so longer bonds may be left out.", "The remaining notes are on the crystal's structure and ground state.", "The gap in r²SCAN is typically 20 to 30% too narrow, by our tests."], "caution": "Some of these results are doubtful; see the notes after them.", "values": {"host_band_gap_eV": 1.92, "stable_charges": [1, 0, -1], "transition_levels": [{"charges": "+1/0", "above_valence_band_eV": 0.32, "below_conduction_band_eV": 1.61}, {"charges": "0/-1", "above_valence_band_eV": 0.92, "below_conduction_band_eV": 1.0}]}, "structure": {"cell": {"a": 5.917, "c": 10.686}, "sites": [["Mg", "4a", 0, 0, 0], ["Si", "4b", 0, 0, 0.5], ["As", "8d", 0.2865, 0.25, 0.125]], "relaxed_in": "r²SCAN", "starting_structure": "a calculated one from the Materials Project"}, "ground_state": {"method": "r²SCAN", "program": "our DFT code", "energy_above_hull_meV_per_atom": 0, "magnetic_order": "none"}, "notes_on_the_results": {"notes": ["As the Fermi level rises through the gap, the defect's charge goes from +1 to 0, then −1. (+1/0) lies 0.32 eV above the valence-band top and 1.61 eV below the conduction-band bottom. (0/−1) lies 0.92 eV above the valence-band top and 1.00 eV below the conduction-band bottom.", "Counting from the valence-band top, the study from r²SCAN's energies, in HSE06's gap of 1.8 eV, has (+1/0) unsettled at 0.08 eV; (0/−1) at 0.80 eV. That puts (0/−1) 1.01 eV below HSE06's conduction-band bottom.", "At a charge of −1, it has 2 Si at 2.30 Å and 2 Mg at 2.57 Å, where As had 2 Si at 2.36 Å and 2 Mg at 2.62 Å. At a charge of 0, with one unpaired electron and 49% of the atoms' spin on one Si, it has 2 Si at 2.33 Å and 2 Mg at 2.66 Å, where As had 2 Si at 2.36 Å and 2 Mg at 2.62 Å. At a charge of +1, it has 2 Si at 2.32 to 2.39 Å, 1 Mg at 2.65 Å and 1 As at 2.66 Å, where As had 2 Si at 2.36 Å and 2 Mg at 2.62 Å, and lies 0.8 Å off the site.", "The study in r²SCAN traps a hole 0.80 eV from the valence-band top, at a charge of 0. Methods can differ by half an eV or more on such a carrier, even on one structure."]}, "run_times": {"this_property": ["Our DFT code, r²SCAN DFPT permittivity and Born charges with their ground state (8 atoms, 75 k-points, 144-point k-mesh for the field's response in a reduced basis): 3.2 min on 4 vCPUs (AMD EPYC).", "Our DFT code, RPA@r²SCAN dielectric matrix at one q-point with its ground state (8 atoms, 4 k-points, 780 empty bands, 150 eV screening cutoff): 16 s on 16 vCPUs (AMD EPYC).", "Our DFT code, DD-RSH-CAM single point (8 atoms, 75 k-points): 29 s on 16 vCPUs (Intel Xeon).", "Our DFT code, DD-RSH-CAM's screened stand-in single point with band energies (8 atoms, 75 k-points, bands at 3 k-points): 57 s on 16 vCPUs (AMD EPYC).", "Our DFT code, r²SCAN single point (8 atoms, 75 k-points): 7 s on 4 vCPUs (Intel Xeon).", "Our DFT code, HSE06 single point with band energies (8 atoms, 75 k-points, bands at 3 k-points): 53 s on 16 vCPUs (Intel Xeon).", "Our DFT code, r²SCAN single point with band energies (8 atoms, 5×5×5 k-mesh, bands at 4 k-points): 11 s on 4 vCPUs (Intel Xeon).", "Our DFT code, r²SCAN DFPT Γ-point phonons, permittivity and Born charges with their ground state (8 atoms, 75 k-points, 144-point k-mesh for the field's response in a reduced basis): 3.8 min on 16 vCPUs (Intel Xeon).", "pydefect, finite-size charge corrections, 14 runs: 2 to 4 s each on 4 vCPUs, summing to 40 s.", "Its runs, timed or not, include those on the perfect crystal, and the semilocal search for the defect's structures."]}}